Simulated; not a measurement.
{"formula": "SrAl2S4", "space_group": "Fddd", "property": "point defect", "of": {"defect": "Si on Al's site", "site": ["Al", "32h", 0.1219, 0.2627, 0.7504]}, "method": {"name": "r²SCAN supercell at one k-point, searched from several starting structures in PBEsol, corrected for its size, and set against HSE06's band edges", "program": "VASP 6.6.1, with our DFT code for the band edges and the permittivity, and pydefect 0.10.1 for the correction", "known_error": "Twenty donors' levels were 0.15 eV from measured ones on average, but the seven deeper than 0.1 eV were 0.4 off and the worst 1.4; formation energies were 0.5 eV off for Schottky and Frenkel pairs, nearly all in halides, and a like calculation of neutral oxygen vacancies was 0.8 eV off."}, "notes": ["The remaining notes are on the crystal's structure and ground state.", "The gap in r²SCAN is typically 20 to 30% too narrow, by our tests."], "caution": "Some of these results are doubtful; see the notes after them.", "structure": {"origin_choice": 2, "cell": {"a": 12.174, "b": 20.55, "c": 21.04}, "sites": [["Sr", "8a", 0.125, 0.125, 0.125], ["Sr", "8b", 0.125, 0.125, 0.625], ["Sr", "16g", 0.125, 0.125, 0.3736], ["Al", "32h", 0.084, 0.303, 0.2499], ["Al", "32h", 0.1219, 0.2627, 0.7504], ["S", "32h", 0.0007, 0, 0.9189], ["S", "32h", 0.0009, 0.2503, 0.6693], ["S", "32h", 0.0097, 0.3459, 0.4992], ["S", "32h", 0.014, 0.0747, 0.7507]], "relaxed_in": "r²SCAN", "starting_structure": "a calculated one from the Materials Project"}, "values": {"host_band_gap_eV": 4.81, "stable_charges": [1, -1, -3], "further_charges_may_be_stable": true, "transition_levels": [{"charges": "+1/-1", "above_valence_band_eV": 3.53, "below_conduction_band_eV": 1.28}, {"charges": "-1/-3", "above_valence_band_eV": 4.75, "below_conduction_band_eV": 0.06}], "formation_energy_with_fermi_level_at_valence_band_top_eV": {"+1": -2.07, "0": 1.67, "-1": 4.99, "-2": 9.79, "-3": 14.5}, "formation_energy_with_fermi_level_in_mid_gap_eV": 0.33, "growth_for_these_energies": {"favours_the_defect": "most", "chemical_potentials_from_elements_at_0_K_eV": {"Si": 0.0, "Al": -1.62}, "in_equilibrium_with": ["elemental Si", "solid SrSi₂S₅ from our own calculations", "solid Sr₂SiS₄ from the Materials Project"]}, "capture_of_a_carrier": {"charge_before": -1, "captures": "hole", "zero_phonon_line_eV": 3.32, "relaxation_energy_eV": 1.79, "mean_phonon_energy_meV": 25, "huang_rhys_factor": 72.3, "classical_barrier_to_nonradiative_capture_eV": 0.33, "emission_peak_if_radiative_eV": 1.53, "emission_width_at_300_K_eV": 0.74}}, "ground_state": {"method": "r²SCAN", "program": "our DFT code", "energy_above_hull_meV_per_atom": 0, "magnetic_order": "none"}, "notes_on_the_results": {"notes": ["Charges from +1 to −3 were calculated, in a supercell of 56 atoms whose images lie 11.9 Å apart. There, at one mean-value k-point, away from Γ, VASP relaxed 22 defect structures with PBEsol, and then, with r²SCAN, the best at each charge that the defect held. A relaxation stops, often at its first step in the second functional, once it is predicted to gain under 4 meV more in the first or 8 meV in the second, and that gain is counted. One that runs out of steps may have up to 50 meV left. The size correction (after Kumagai and Oba) uses a static permittivity of 7.4 to 8.2 by axis. Of two sites it is on the one that is lowest at a charge of +1, by 0.02 eV in PBEsol. Its other charges were started only there, and on another site its levels may differ.", "Aligned by the mean electrostatic potential, HSE06's valence-band top lies 0.44 eV below r²SCAN's, and its conduction-band bottom 0.21 eV above r²SCAN's, whose gap is 4.16 eV with the supercell's settings. Unless it is said below, a deep level stays put while those edges move, so its depth changes by that edge's shift.", "The level (+1/−1) takes more than one electron at once (negative U), and there the charge 0 lies 0.21 eV higher. The level (−1/−3) takes more than one electron at once, but there the charge −2 lies 0.05 eV higher, so near that a negative U isn't shown.", "At a charge of +1, it has 4 S at 2.13 to 2.15 Å, where Al had 4 S at 2.24 to 2.27 Å. At a charge of −1, it has 3 S at 2.21 to 2.29 Å, where Al had 4 S at 2.24 to 2.27 Å (of which 1 S is now 4.02 Å away), and lies 1.3 Å off the site, and one S atom has moved 1.2 Å off its site. At a charge of −3, it has 2 S at 2.37 Å and 1 Al at 2.78 Å, where Al had 4 S at 2.24 to 2.27 Å (of which 2 S are now 3.18 to 3.67 Å away), and lies 1.0 Å off the site, and one S atom has moved 1.8 Å away from the defect's site.", "At a charge of −1 the defect can capture a hole from the valence-band top, which frees 3.32 eV. The atoms then move, by 12.1 amu^½ Å in mass-weighted distance, and give 1.79 eV to phonons, so the emission peaks at 1.53 eV. Of that relaxation, 0.20 eV is the correction for the cell's size, mostly for the ions' polarisation beyond it. The motion and its forces are only those within the cell. By the forces that set off that motion, the phonons' mean energy is 25 meV, and so the Huang–Rhys factor is 72. That makes the band 0.50 eV wide at half its height in the cold, and 0.74 eV at 300 K. The two states' parabolas cross 0.33 eV up, which is the classical barrier to capture without light. Any error in HSE06's gap passes into these energies. This capture is at the level (0/−1), 3.32 eV above the valence-band top and 1.49 eV below the conduction-band bottom. That isn't among the levels above, since the state at a charge of 0 misses being stable by 0.21 eV where it comes nearest. In that state, with one unpaired electron and 79% of the atoms' spin on one Si and two S, it has 4 S at 2.23 to 2.32 Å, where Al had 4 S at 2.24 to 2.27 Å. Stiff modes rule the phonons' mean energy, so the Huang–Rhys factor is a lower bound. The hole is taken from its band's edge, though by this method it first traps itself in this crystal, by 0.33 eV, which would lower the zero-phonon line by as much. In our tests in GaN, this method's emission peaks were 0.15 to 0.9 eV too low.", "That near the conduction-band bottom, and at so high a charge, (−1/−3) may not lie in the gap at all, given the error of the correction for the cell's size.", "With the Fermi level less than 2.07 eV above the valence-band top its energy is below zero, so it would form until it had pushed the Fermi level back.", "The size correction reaches 1.7 eV, so the energy at a charge of −3 is less sure. The level (−1/−3) lies inside r²SCAN's own conduction band, and would leave the gap if it moved with that edge to HSE06's. Only the nearest neighbours are listed, so longer bonds may be left out. HSE06 often makes so wide a gap too narrow, by a few tenths of an eV or, in the widest, by over 2 eV, so levels may lie further from one edge or both than is given, and one just inside the true gap may be missed. The edges' error also passes into the formation energies of charged states, and of those with a shallow or localised carrier."]}, "run_times": {"this_property": ["Our DFT code, r²SCAN single point (56 atoms, 2×2×2 k-mesh): 31 s on 4 vCPUs (AMD EPYC).", "Our DFT code, HSE06 single point with band energies (56 atoms, 4 k-points, bands at 1 k-point): 3.6 min on 32 vCPUs (AMD EPYC).", "Our DFT code, r²SCAN single point with band energies (56 atoms, 3×3×3 k-mesh, bands at 4 k-points): 23 s on 16 vCPUs (AMD EPYC).", "Our DFT code, r²SCAN DFPT Γ-point phonons, permittivity and Born charges with their ground state (56 atoms, 2×2×2 k-mesh, further k-points of its own for the field's response): 3.5 min on 16 vCPUs (AMD EPYC).", "pydefect, finite-size charge corrections, 24 runs: 2 to 3 s each on 4 vCPUs, summing to 51 s.", "Its runs, timed or not, include those on the perfect crystal, and any on an element, but not those behind its hull of competing phases."]}}